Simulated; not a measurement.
{"formula": "CsPbHoCl6", "space_group": "P312", "property": "band gap", "method": {"name": "HSE06, without phonons or spin–orbit coupling, but for the values that name the coupling", "program": "Our DFT code (and our DFT code for the ground state's spin–orbit coupling)", "known_error": "In our tests on ten halides of Tl or Pb, HSE06 without spin–orbit coupling missed the measured gap by 0.3 eV on average, either way."}, "notes": ["HSE06's band edges were sought on its k-mesh, at points where the ground state's bands lie at or near their edges, and where its own levels pointed to a narrower gap. So a place that symmetry doesn't fix is usually taken from those bands, and is only rough.", "Real 4f levels can lie within the gap, and absorb light below it.", "In our tests on five halides of Tl or Pb, HSE06's gap with the coupling was 0.4 to 1.0 eV narrower than the measured one.", "Coordinates of k are in the reciprocal axes of the conventional cell.", "The remaining notes are on the crystal's structure and ground state.", "Ho is calculated as trivalent, with its 4f electrons held in the core, so their moment and levels are left out. Its PAW file is pslibrary's, regenerated with an added f projector that was set by agreement with VASP."], "structure": {"cell": {"a": 7.29, "c": 7.123}, "sites": [["Cs", "1a", 0, 0, 0], ["Pb", "1d", "1/3", "2/3", 0.5], ["Ho", "1f", "2/3", "1/3", 0.5], ["Cl", "6l", 0.3922, 0.0263, 0.7161]], "relaxed_in": "r²SCAN+rVV10", "starting_structure": "a calculated one from the Alexandria database"}, "values": {"band_gap_eV": 5.56, "gap_type": "indirect", "valence_top_at": "near k = (0.33, 0.33, 0.36)", "conduction_bottom_at": "A", "least_direct_gap_eV": 5.67, "least_direct_gap_at": "near k = (0.33, 0.33, 0.25)", "band_gap_with_spin_orbit_eV": 4.62, "least_direct_gap_with_spin_orbit_eV": 4.63}, "ground_state": {"method": "r²SCAN+rVV10", "program": "Our DFT code, and our DFT code for spin–orbit coupling", "energy_above_hull_meV_per_atom": 59, "band_gap_eV": 4.96, "band_gap_with_spin_orbit_eV": 4.02, "magnetic_order_without_4f_moments": "none"}, "notes_on_the_results": {"notes": ["The gap with spin–orbit coupling is HSE06's, less the 0.94 eV that the coupling takes from the gap in r²SCAN+rVV10 on this structure. That is only an estimate. The least direct gap with it is estimated in the same way. HSE06 itself wasn't run with the coupling, which the build that ran it can't add with 4f electrons in the core.", "The remaining notes are on the crystal's structure and ground state.", "The earlier builds can't add it with PAW files that hold 4f electrons in the core. The two runs' gaps are 4.02 eV with the coupling and 4.96 eV without it, and the gap that is given adds that change to the ground state's own."]}, "run_times": {"this_property": ["Our DFT code, HSE06 single point with band energies (9 atoms, 3×3×3 k-mesh, bands at 6 k-points): 93 s on 16 vCPUs (Intel Xeon)."]}}